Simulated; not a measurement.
{"step": "CO2* → CO* + O*", "face": "ε-TaN(10-11)", "about": "Part of a network of reactions for the thermal atomic layer deposition of TaN on itself. The slab was cut from the crystal at rev-vdW-DF2's lattice (a = 5.210, c = 2.913 Å), and is 9.2 Å thick, with its lowest 58% of atoms held and N outermost. In rev-vdW-DF2 it had the lowest surface energy of 12 endings with the film's own formula, of 4 low-index faces that aren't polar, each in its smallest cell. In rev-vdW-DF2's tests of this slab with Cl, CO and an adatom, a finer k-mesh than the energies' moved an energy of adsorption by up to 0.02 eV (0.7%), a wider cell (where the site was the same) by 0.006 eV (0.3%), and more held layers by 0.03 eV (1.1%), where the percentages are of those energies' mean size. Vibrations are taken on a rigid slab, so by the reduced mass the stretch of a bond to one of its N, other than H's, can be a quarter or more too low. The film is taken to be this form of the crystal, though it may grow in another, or be amorphous.", "method": "Plane-wave PAW DFT in our DFT code. rev-vdW-DF2 made the structures and vibrations, from starts that learned potentials proposed, and r²SCAN+rVV10, optB88-vdW and RPBE are single points on those structures. optB88-vdW is close kin to rev-vdW-DF2, so their agreement shows little, and RPBE has no dispersion, so it binds large fragments too weakly. A star marks what is adsorbed. Each fragment is alone in its cell on a clean face, where a film that grows is crowded and rough. Energies are electronic, with no zero-point energy unless they say so. The slab is Ta48N48, with its lowest 56 atoms held, in a cell of 1.12 nm² by 25 Å, with a dipole correction. Its k-mesh is 2×2 shifted for structures and 3×3 shifted for energies, which are extrapolated from a Gaussian smearing of 0.2 eV. Each energy had a search for lower electronic states. rev-vdW-DF2's also tested for a magnet, and the other methods have spin only where it found one. Wavenumbers are with the slab held still, so by the reduced mass the stretch of a bond to one of its atoms is too low, by up to about half where that atom is much the lighter. Reactants and products are each at their lowest found, and apart, from runs that aren't among those timed here. Free molecules and solids were relaxed in rev-vdW-DF2 too, in cells and meshes of their own, and each method has one cutoff for them and the slab. Atoms count as bonded within 1.22 times the sum of their covalent radii plus 0.1 Å, and hollows of different stacking aren't told apart.", "search": "The learned potential PET-MAD began 18 scans and 40 guesses with the bonds half made, and refined the lowest, which it also tried at 24 other places. Another learned potential climbed from 32 copies of the lowest tops. DFT tried 2 of the lowest paths, and a lower one may exist. Moves between sites and conformers are taken to be faster than the step. One calculator jumped between all these structures, which is the likely cause of any warning on its trajectory's energy.", "known_errors": ["Against 15 barriers of small molecules on Ru, Rh, Ir and NiAl, derived from measurements (three are those of functionals that match molecular beams, one of them RPBE), the mean absolute error was 0.41 eV (46% of the mean size) in rev-vdW-DF2, 0.50 (55%) in r²SCAN+rVV10, 0.35 (39%) in optB88-vdW and 0.16 (18%) in RPBE. On average rev-vdW-DF2 put the 7 from the gas 0.56 eV (77%) too low, the 5 splittings on the surface 0.29 eV (31%) too low and the 3 recombinations 0.28 eV (22%) too high. In rev-vdW-DF2, 29 differences between them of over 0.2 eV (0.87 on average) were 58% off, and 86% had the right sign. So rev-vdW-DF2 missed our pass mark (0.2 eV and 25%, with differences under 50% off and 85% right in sign). RPBE met it. Trends between faces are barely tested. No measured case had a halogen, a precursor or a large ligand, or was on Mo or a silicide.", "A random 162 steps were searched again on PET-MAD alone, about three times as hard and from another seed. In rev-vdW-DF2 its top was over 0.1 eV lower (about 14% of a typical barrier) in 24, and that much higher in 11. Only 10 of the lower ones were converged saddles that lead to the products, and those were at most 0.5 eV lower.", "As a test of the program alone, VASP made r²SCAN+rVV10 single points on the same structures for 1099 steps of smaller fragments without spin. Its barriers differed from our DFT code's by a mean 0.004 eV (0.6% of their mean size), and by at most 0.03."], "outcome": "The top is a saddle that was converged on DFT's forces, with a negative curvature along its mode. DFT relaxations from its two sides gave the structures before and after it. Those could stop at 0.05 eV/Å, so either may be a shelf and no true minimum.", "top_above_the_reactants_eV": {"rev-vdW-DF2": 0.12, "r²SCAN+rVV10": 0.14, "optB88-vdW": 0.09, "RPBE": 0.12, "range": "0.05 eV, 43% of their mean size (0.05 eV without RPBE)"}, "top_above_the_free_molecule_eV": {"rev-vdW-DF2": -2.45, "r²SCAN+rVV10": -2.76, "optB88-vdW": -2.52, "RPBE": -1.44, "range": "1.32 eV, 58% of their mean size (0.31 eV without RPBE)", "signs": "agree"}, "reaction_energy_eV": {"rev-vdW-DF2": -0.91, "r²SCAN+rVV10": -0.93, "optB88-vdW": -0.98, "RPBE": -0.87, "range": "0.11 eV, 12% of their mean size (0.07 eV without RPBE)", "signs": "agree"}, "rates": {"about": "By transition-state theory, at kT/h over the highest in free energy of the top and the two sides, with no tunnelling, diffusion or count of equivalent paths. Where two fragments meet, a constant is per site, and is to be multiplied by both coverages. The adsorbate's atoms vibrate harmonically on a rigid slab, with imaginary modes and those under 50 cm⁻¹ raised to that, which understates the entropy of what is loosely bound.", "°C": [200, 300, 400], "forward": {"rev-vdW-DF2_zero_point_change_to_the_top_eV": -0.03, "rev-vdW-DF2_prefactor_over_the_top_at_300_°C_per_s": "9.9e+12", "log10_rate_constant_per_s": {"rev-vdW-DF2": [12.0, 12.2, 12.4], "r²SCAN+rVV10": [11.7, 12.0, 12.2], "optB88-vdW": [12.3, 12.5, 12.6], "RPBE": [12.0, 12.2, 12.4], "range": [0.6, 0.5, 0.4], "range_without_RPBE": [0.6, 0.5, 0.4]}}, "backward": {"rev-vdW-DF2_zero_point_change_to_the_top_eV": -0.01, "rev-vdW-DF2_prefactor_over_the_top_at_300_°C_per_s": "8.7e+12", "log10_rate_constant_per_s": {"rev-vdW-DF2": [2.0, 4.0, 5.3], "r²SCAN+rVV10": [1.5, 3.6, 5.0], "optB88-vdW": [1.6, 3.6, 5.0], "RPBE": [2.4, 4.3, 5.6], "range": [0.9, 0.7, 0.6], "range_without_RPBE": [0.5, 0.4, 0.3]}}, "from_the_gas": {"about": "Of an ideal gas that is trapped at every collision, and then either leaves or takes this step, on 15 sites a nm².", "collisions_per_site_and_s_at_10_Pa": [12000.0, 11000.0, 10000.0], "log10_chance_per_collision": {"rev-vdW-DF2": [0.0, 0.0, 0.0], "r²SCAN+rVV10": [0.0, 0.0, 0.0], "optB88-vdW": [0.0, 0.0, 0.0], "RPBE": [0.0, 0.0, 0.0], "range": [0.0, 0.0, 0.0], "range_without_RPBE": [0.0, 0.0, 0.0]}}}, "in_rev-vdW-DF2": {"apart": {"CO2*": "O to 1 Ta; C to 3 Ta; O to 2 Ta", "CO*": "C to 3 Ta; O to 2 Ta", "O*": "O to 2 Ta"}, "along_the_path": {"before": {"eV_against_the_top_on_the_structures_mesh": -0.13, "parting_C2–O3_Å": 1.46, "bonded": "O to 1 Ta; C to 3 Ta; O to 2 Ta"}, "top": {"eV_against_the_top_on_the_structures_mesh": 0.0, "parting_C2–O3_Å": 1.81, "bonded": "O to 1 Ta; C to 3 Ta; O to 2 Ta"}, "after": {"eV_against_the_top_on_the_structures_mesh": -0.18, "parting_C2–O3_Å": 2.56, "bonded": "O to 1 Ta; C to 2 Ta; O to 2 Ta"}}, "at_the_top": {"bonds_to_the_slab_Å": {"O1–Ta(s)": [2.25], "C2–Ta(s)": [2.17, 2.45, 2.66], "O3–Ta(s)": [2.03, 2.08]}, "own_bonds_Å": {"O1–C2": 1.25}, "bader_charge_e": -1.73, "bader_charges_e": {"O1": -1.14, "C2": 0.45, "O3": -1.03}, "work_function_eV": {"clean": 4.28, "with_it": 4.7}, "d_band_centre_of_the_bonded_atoms_when_clean_eV": 0.9, "largest_move_of_a_slab_atom_Å": 0.13, "wavenumbers_cm-1": "225i 211 273 282 410 440 482 656 1436", "structure_Å": "O1 0.00 0.00 1.39; C2 -0.22 0.92 0.58; O3 1.03 2.23 0.52; Ta(s) 0.40 -1.21 -0.46; Ta(s) 1.71 1.28 -1.20; Ta(s) -1.81 1.26 -0.86; Ta(s) 0.40 3.87 -0.50"}}, "notes": ["No barrier was sought between the gas and its adsorbed state."], "run_times": ["a search for a fragment's poses with the learned potential PET-MAD (99 atoms): 539 s on 16 vCPUs (Intel Xeon).", "a search for a step's saddles with the learned potential PET-MAD (99 atoms): 462 s on 16 vCPUs (AMD EPYC).", "rev-vdW-DF2 search for a saddle and its ends in our DFT code, with the learned potential PET-MAD choosing the steps (99 atoms): 1,104 s on 16 vCPUs (Intel Xeon).", "rev-vdW-DF2 relaxation of a slab in our DFT code (96 atoms): 72 s on 16 vCPUs (AMD EPYC).", "rev-vdW-DF2 single point on a slab in our DFT code, with a search for lower electronic states, 3 runs (96 to 99 atoms): 51 to 2,010 s each on 16 vCPUs (Intel Xeon).", "r²SCAN+rVV10 single point on a slab in our DFT code, with a search for lower electronic states, 2 runs (96 to 99 atoms): 299 to 514 s each on 16 vCPUs (AMD EPYC, Intel Xeon).", "optB88-vdW single point on a slab in our DFT code, with a search for lower electronic states, 2 runs (96 to 99 atoms): 78 to 118 s each on 16 vCPUs (AMD EPYC, Intel Xeon).", "RPBE single point on a slab in our DFT code, with a search for lower electronic states, 2 runs (96 to 99 atoms): 153 to 160 s each on 16 vCPUs (AMD EPYC, Intel Xeon).", "searches for saddles and their ends with a learned potential, and not DFT (99 atoms): 26 s on one shared H100.", "rev-vdW-DF2 force constants of an adsorbate by finite differences in our DFT code (99 atoms): 1,208 s on 16 vCPUs (Intel Xeon)."]}